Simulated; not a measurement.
{"formula": "TbPO4", "space_group": "I4_1/amd", "property": "the optical frequencies, with the atoms that move in each", "method": {"name": "lattice dynamics at Γ, starting from the crystal as relaxed in LAK", "program": "VASP 6.6.1", "run_in": "LAK", "as_run": ["VASP calculated the vibrations at Γ from displacements in LAK, for the relaxed crystal."], "in_general": "The harmonic frequencies at the zone centre of the primitive cell are calculated in the ground state's own method and magnetic order, for a metal or an insulator. They leave out the longitudinal shift, anharmonicity and the rest of the zone, so they can't show that a crystal is stable. Against 15 or more crystals' measurements, r²SCAN's and HSE06's highest frequency was typically 2 or 3% off, more if soft. Our DFT code gives the force constants, or VASP the forces on displaced atoms, from which our own scripts take them. The scripts impose the crystal's symmetry and the acoustic sum rule, and find the modes.", "caveats": ["Our PAW files hold the 4f electrons of Tb in the core, as those of a trivalent ion, so its 4f moments and levels are left out unless a method treats that shell by name."]}, "notes": ["VASP calculated the vibrations at Γ from displacements in LAK, for the relaxed crystal."], "values": {"lowest_optical_vibration_at_Γ_in_cm⁻¹": 117, "highest_vibration_at_Γ_without_the_longitudinal_shift_in_cm⁻¹": 1049}, "structure": {"origin_choice": 2, "cell": {"a": 6.948, "c": 6.082}, "sites": [["Tb", "4a", 0, 0.75, 0.125], ["P", "4b", 0, 0.25, 0.375], ["O", "16h", 0, 0.0764, 0.2175]], "relaxed_in": "LAK", "starting_structure": "a measured one from the Crystallography Open Database"}, "notes_on_the_results": {"notes": ["Optical vibrations at Γ in cm⁻¹, each with the element that has the largest share of its kinetic energy: 117 (100% O), 130 (×2, 72% Tb), 139 (94% Tb), 181 (×2, 70% O), 190 (×2, 48% O), 226 (100% O), 259 (54% O), 287 (×2, 75% O), 294 (67% O), 324 (×2, 97% O), 332 (100% O), 414 (100% O), 483 (100% O), 520 (×2, 72% O), 553 (100% O), 574 (×2, 79% O), 630 (66% O), 651 (70% O), 981 (100% O), 984 (×2, 58% O), 994 (100% O), 1010 (×2, 58% O), 1049 (60% O), 1049 (55% O). In a polar crystal these are the transverse frequencies.", "Each element's frequency in cm⁻¹, if one of its atoms moved in every primitive cell, all in step, with the other atoms held, as a root mean square over sites and directions: Tb 152, P 733 and O 591. The root mean square of all the frequencies at Γ, with the three acoustic ones as zero, is 571 cm⁻¹."]}, "run_times": {"this_calculation": ["VASP, LAK forces in one displaced cell for Γ phonons, 12 runs (12 atoms, 4×4×4 k-mesh): 31 to 79 s each on 16 vCPUs, summing to 11 min."]}}